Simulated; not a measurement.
{"formula": "Mg2CdCl6", "space_group": "C2/m", "property": "band gap", "method": {"name": "HSE06, without phonons or spin–orbit coupling, but for the values that name the coupling", "program": "dft"}, "notes": ["Coordinates of k are in the reciprocal axes of the conventional cell."], "values": {"band_gap_eV": 5.64, "gap_type": "indirect", "valence_top_at": "zone-boundary point k = (1, 0, −0.5)", "conduction_bottom_at": "Γ", "least_direct_gap_eV": 5.76, "least_direct_gap_at": "Γ", "band_gap_with_spin_orbit_eV": 5.64}, "structure": {"cell": {"a": 15.804, "b": 3.687, "c": 7.27, "beta": 101.3}, "sites": [["Mg", "4i", 0.3313, 0, 0.6635], ["Cd", "2a", 0, 0, 0], ["Cl", "4i", 0.1696, 0, 0.1015], ["Cl", "4i", 0.1704, 0, 0.573], ["Cl", "4i", 0.4933, 0, 0.7427]], "relaxed_in": "r²SCAN+rVV10", "starting_structure": "a calculated one from the Alexandria database"}, "ground_state": {"method": "r²SCAN+rVV10", "program": "dft", "energy_above_hull_meV_per_atom": 7, "band_gap_eV": 4.85, "magnetic_order": "none"}, "notes_on_the_results": {"notes": ["Spin–orbit coupling doesn't change the gap in r²SCAN on this structure, and so is taken not to change HSE06's."], "on_the_method": {"known_error": "In our tests on ten ionic halides to which it gave 4 to 6 eV, HSE06 was 1.1 to 2.6 eV narrower than the measured band gap."}}, "run_times": {"this_property": ["HSE06 single point with band energies (9 atoms, 30 k-points, bands at 6 k-points): 14 s on 16 vCPUs (Intel Xeon).", "r²SCAN single point, 2 runs (9 atoms): 9 s (48 k-points) and 20 s (200 k-points) on 4 vCPUs (Intel Xeon).", "r²SCAN single point with band energies, 2 runs (9 atoms, 48 k-points): 8 s (bands at 103 k-points) and 10 s (bands at 22 k-points) on 4 vCPUs.", "r²SCAN+SOC single point with band energies (9 atoms, 48 k-points, with a search for the band edges over many further k-points): 7 s on 16 vCPUs (AMD EPYC).", "Together these used 8.7 vCPU-minutes.", "Of these, the runs added for a study of the band edges with spin–orbit coupling (methods run: r²SCAN, r²SCAN+SOC) used 5.0 vCPU-minutes.", "A calculation may also rest on runs that weren't added for it."]}}